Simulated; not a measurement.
{"formula": "InAl3P4", "space_group": "P-43m", "property": "a dopant's or impurity's charge states, levels and formation energy", "of": {"defect": "Na on In's site"}, "series": ["Guests on In's site in InAl3P4 (P-43m)", "Na on In's site in different crystals"], "results": {"r²SCAN": {"method": {"name": "r²SCAN supercell at one k-point, searched from several starting structures in PBEsol, corrected for its size, and set against HSE06's band edges, with the energies of the states that are stable or nearly so from a larger supercell of 96 atoms", "program": "VASP 6.6.1 for the supercells and the alignment of the band edges, and our DFT code for the host's permittivities, gap in HSE06 and competing phases, with our own scripts for the search, the relaxations and the size correction", "known_error": "As it's run here, against 16 measured levels of s and p elements on a site (12 in Si or Ge), this method was 0.09 eV off on average, or 7% of the gap (34% at worst), where guessing mid-gap is 31% off. That passed our mark. It gave no value for 2 more. The tests of the method as it's run here weren't blind: the calculation, and our rules for which values count, were refined after results on those cases had been seen, though nothing was fitted to them. Formation energies were checked only for 8 interstitial 3d metals in Si, and were 0.43 eV (16%) from measured ones on average, and mostly too low.", "formation_energies": "They are VASP's, all raised by 0.01 eV, which is our DFT code's difference from it on single points at a charge of −2, each with its own elements. That is because VASP's PAW files here are lighter."}, "values": {"host_band_gap_in_HSE06_eV": 2.4, "stable_charges": [1, 0, -1, -2], "transition_levels": [{"charges": "+1/0", "above_valence_band_eV": 0.36, "below_conduction_band_eV": 2.04}, {"charges": "0/-1", "above_valence_band_eV": 0.82, "below_conduction_band_eV": 1.58}, {"charges": "-1/-2", "above_valence_band_eV": 1.15, "below_conduction_band_eV": 1.26}], "formation_energy_with_fermi_level_at_valence_band_top_eV": {"+1": 2.73, "0": 3.1, "-1": 3.91, "-2": 5.06}, "formation_energy_with_fermi_level_in_mid_gap_eV": 2.66, "growth_for_these_energies": {"favours_the_defect": "most", "chemical_potentials_from_elements_at_0_K_eV": {"Na": -0.73, "In": -0.47}, "in_equilibrium_with": ["the phases into which the crystal would decompose, in its place", "solid InP from the Materials Project", "solid NaP from the Materials Project"]}, "unpaired_electrons": {"+1": 3, "0": 2, "-1": 1, "-2": 0}, "capture_of_a_carrier": {"charge_before": -1, "captures": "electron", "zero_phonon_line_eV": 1.26, "relaxation_energy_eV": 0.13, "mean_phonon_energy_meV": null, "huang_rhys_factor": null, "classical_barrier_to_nonradiative_capture_eV": null, "emission_peak_if_radiative_eV": 1.12, "emission_width_at_300_K_eV": 0.2}}, "bader_charges": {"method": "Bader's partition of r²SCAN's density in our DFT code, on VASP's structures and spins, in units of e. They are usually much smaller than formal charges.", "by_the_cell's_charge": {"+1": {"guest": 0.79, "atom_that_it_replaces": 0.95, "nearest_neighbours": [{"element": "P", "count": 4, "mean_charge": -1.78, "in_the_perfect_crystal": -1.89}]}, "0": {"guest": 0.79, "atom_that_it_replaces": 0.95, "nearest_neighbours": [{"element": "P", "count": 4, "mean_charge": -1.91, "in_the_perfect_crystal": -1.89}]}, "−1": {"guest": 0.79, "atom_that_it_replaces": 0.95, "nearest_neighbours": [{"element": "P", "count": 4, "mean_charge": -2.04, "in_the_perfect_crystal": -1.89}]}, "−2": {"guest": 0.79, "atom_that_it_replaces": 0.95, "nearest_neighbours": [{"element": "P", "count": 4, "mean_charge": -2.17, "in_the_perfect_crystal": -1.89}]}}}, "second_code": {"method": "Our DFT code repeated the stable states in r²SCAN as single points on VASP's structures and spins, with its own PAW files and its own energies of the elements. It then searched each for a lower electronic state, with the spin free and the atoms held. The structures, the band edges, any change in a larger supercell and any hydrogen-like estimate are taken from the first calculation, so those aren't checked.", "levels_above_valence_band": {"(+1/0)": {"VASP_eV": 0.36, "dft_eV": 0.35, "difference_as_percent_of_the_gap": -0.5}, "(0/−1)": {"VASP_eV": 0.82, "dft_eV": 0.8, "difference_as_percent_of_the_gap": -0.7}, "(−1/−2)": {"VASP_eV": 1.15, "dft_eV": 1.13, "difference_as_percent_of_the_gap": -0.7}}, "formation_energy_from_the_elements_in_mid_gap": {"VASP_eV": 2.39, "dft_eV": 2.4, "difference_as_percent": 0.4}, "search_by_charge": {"+1": "It found no state more than 0.05 eV lower.", "0": "It found no state more than 0.05 eV lower.", "−1": "It found no state more than 0.05 eV lower.", "−2": "It found no state more than 0.05 eV lower."}}, "g0w0": {"method": "Our DFT code ran G₀W₀ from r²SCAN, without spin–orbit coupling, on the host's own cell, with a k-mesh of 3×3×3, and on the defect's closed shells, with the supercell's 48 sites and one k-point. A closed shell's quasiparticle gives the level with the atoms held, and our own code corrects that for the cell's size, taking its charge as a point. VASP's energy of the relaxation that follows is added where an electron leaves, and subtracted where one arrives. A level that takes several electrons at once is the mean of its steps. These levels weren't converged in the cell's size or checked against measurements, and a d or f level can depend strongly on the functional from which G₀W₀ starts.", "host's_gap_eV": 2.68, "levels": {"(−1/−2)": {"r²SCAN's_level_as_percent_of_HSE06's_gap": 48, "G₀W₀'s_level_above_its_valence_band_eV": 1.15, "as_percent_of_its_gap": 43, "steps": [{"from_charge": -2, "to_charge": -1, "G₀W₀'s_level_with_the_atoms_held_eV": 0.96, "r²SCAN's_relaxation_energy_eV": 0.12, "change_in_a_larger_supercell_eV": 0.06}]}}}}, "HSE06": {"method": {"name": "HSE06 supercell at one k-point, with the atoms relaxed from where r²SCAN left them after a search in PBEsol, and corrected for its size, with r²SCAN's changes of energy in a larger supercell of 96 atoms", "program": "Our DFT code, after the semilocal runs in VASP 6.6.1, with our own scripts for the search, the relaxations and the size correction", "known_error": "As it's run here, against 18 measured levels of s and p elements on a site (13 in Si or Ge), this method was 0.08 eV off on average, or 9% of the gap (36% at worst), and mostly too high, where guessing mid-gap is 32% off. That passed our mark. The tests of the method as it's run here weren't blind: the calculation, and our rules for which values count, were refined after results on those cases had been seen, though nothing was fitted to them."}, "values": {"host_band_gap_eV": 2.4, "stable_charges": [1, 0, -1, -2], "transition_levels": [{"charges": "+1/0", "above_valence_band_eV": 0.25, "below_conduction_band_eV": 2.15}, {"charges": "0/-1", "above_valence_band_eV": 0.68, "below_conduction_band_eV": 1.72}, {"charges": "-1/-2", "above_valence_band_eV": 1.09, "below_conduction_band_eV": 1.31}]}}, "DD-RSH-CAM": {"method": {"name": "DD-RSH-CAM supercell at one k-point, with the atoms relaxed from where r²SCAN left them after a search in PBEsol, and corrected for its size, with r²SCAN's changes of energy in a larger supercell of 96 atoms", "program": "Our DFT code, after the semilocal runs in VASP 6.6.1, with our own scripts for the search, the relaxations and the size correction", "known_error": "As it's run here, against 16 measured levels of s and p elements on a site (13 in Si or Ge), this method was 0.10 eV off on average, or 10% of the gap (42% at worst), and mostly too high, where guessing mid-gap is 31% off. That passed our mark. It gave no value for 2 more. The tests of the method as it's run here weren't blind: the calculation, and our rules for which values count, were refined after results on those cases had been seen, though nothing was fitted to them."}, "values": {"host_band_gap_eV": 2.55, "stable_charges": [1, 0, -1, -2], "transition_levels": [{"charges": "+1/0", "above_valence_band_eV": 0.37, "below_conduction_band_eV": 2.18}, {"charges": "0/-1", "above_valence_band_eV": 0.81, "below_conduction_band_eV": 1.74}, {"charges": "-1/-2", "above_valence_band_eV": 1.19, "below_conduction_band_eV": 1.36}], "capture_of_a_carrier": {"charge_before": -1, "captures": "electron", "zero_phonon_line_eV": 1.36, "relaxation_energy_eV": 0.31, "mean_phonon_energy_meV": 37, "huang_rhys_factor": 8.4, "classical_barrier_to_nonradiative_capture_eV": 0.86, "emission_peak_if_radiative_eV": 1.04, "emission_width_at_300_K_eV": 0.32}}}}, "formation_energy_from_the_elements_in_mid_gap": {"about": "The guest comes from its element at 0 K, and any atom that it replaces returns to its own, so no compound limits their chemical potentials. The Fermi level is in the middle of HSE06's gap, and each method has its own lowest charge there. The elements have r²SCAN's structures and magnetic orders in each method, but for weak moments and moves worth under 0.05 eV, and any change that r²SCAN found in a larger supercell is added in each. Unless it's noted otherwise, the r²SCAN and rev-vdW-DF2 values are VASP's, shifted by our DFT code's difference from it on single points in r²SCAN. The HSE06 value comes from the same code and supercells as its levels, with no dispersion forces. The rev-vdW-DF2 value comes from single points in VASP on r²SCAN's structures and spins, at each charge within 0.5 eV of the lowest in r²SCAN. HSE06's and rev-vdW-DF2's formation energies haven't been checked against measurements.", "r²SCAN": {"program": "VASP, shifted towards our DFT code", "charge": -2, "energy_eV": 2.4}, "HSE06": {"program": "our DFT code", "charge": -2, "energy_eV": 2.47, "by_charge_with_fermi_level_at_valence_band_top_eV": {"+1": 2.85, "0": 3.1, "−1": 3.78, "−2": 4.87}}, "rev-vdW-DF2": {"program": "VASP, shifted towards our DFT code", "charge": -2, "energy_eV": 2.12}, "agreement": {"on_the_sign": "they agree", "spread_eV": 0.35, "spread_as_percent_of_the_mean_size": 15}}, "explaining_quantities": {"about": "These are for the first supercell, and the charges that came out stable, except those whose energy is only an estimate. Each functional relaxes from the last one's structure, and stops once it's predicted to gain under 8 meV more (16 in r²SCAN, after its first step), so distances may be a few hundredths of an Å off its own minimum, or still the last one's. One k-point can split bonds that should be equal, by as much as 6% for a soft centre in a narrow gap, and so a splitting of that size doesn't show a real distortion. A guest's move off its site may be false too. Orbitals are Kohn–Sham ones at the supercell's one k-point, which misses the band edges, and count from that functional's own valence-band top with no correction for the cell's charge, so they aren't transition levels. The nearest atoms needn't all be bonded.", "host_band_edges_on_r²SCAN's_structure_with_the_mean_potentials_aligned": {"r²SCAN": {"valence_band_top_eV": 0.0, "conduction_band_bottom_eV": 2.06}, "HSE06": {"valence_band_top_eV": -0.28, "conduction_band_bottom_eV": 2.12}}, "host_static_permittivity_in_r²SCAN_principal_values": [10.2, 10.2, 10.2], "r²SCAN": {"moments_and_shares": "within VASP's atomic spheres", "nearest_atoms_of_the_replaced_atom_Å": {"P": [2.52, 2.52, 2.52, 2.52]}, "by_charge": {"+1": {"no_atom_moved_in_this_functional": true, "nearest_atoms_Å": {"P": [2.67, 2.68, 2.69, 2.7]}, "guest_off_its_site_Å": 0.11, "largest_move_of_a_host_atom_Å": 0.25, "the_cell's_moment_μB": 3, "moment_on_the_guest_μB": 0.02, "highest_filled_orbital": {"eV": -0.4, "percent_on_the_guest": 7}, "lowest_empty_orbital": {"eV": 0.28, "percent_on_the_guest": 2}}, "0": {"nearest_atoms_Å": {"P": [2.63, 2.64, 2.69, 2.69]}, "guest_off_its_site_Å": 0.09, "largest_move_of_a_host_atom_Å": 0.23, "the_cell's_moment_μB": 2, "moment_on_the_guest_μB": 0.02, "highest_filled_orbital": {"eV": 0.19, "percent_on_the_guest": 2}, "lowest_empty_orbital": {"eV": 0.48, "percent_on_the_guest": 2}}, "-1": {"nearest_atoms_Å": {"P": [2.62, 2.62, 2.63, 2.63]}, "guest_off_its_site_Å": 0.01, "largest_move_of_a_host_atom_Å": 0.12, "the_cell's_moment_μB": 1, "moment_on_the_guest_μB": 0.01, "highest_filled_orbital": {"eV": 0.32, "percent_on_the_guest": 2}, "lowest_empty_orbital": {"eV": 0.41, "percent_on_the_guest": 2}}, "-2": {"nearest_atoms_Å": {"P": [2.59, 2.59, 2.59, 2.6]}, "guest_off_its_site_Å": 0.02, "largest_move_of_a_host_atom_Å": 0.08, "the_cell's_moment_μB": 0, "highest_filled_orbital": {"eV": 0.39, "percent_on_the_guest": 3}, "lowest_empty_orbital": {"eV": 2.58, "percent_on_the_guest": 0}}}}, "HSE06": {"moments_and_shares": "Hirshfeld's and Voronoi's, in our DFT code", "nearest_atoms_of_the_replaced_atom_Å": {"P": [2.52, 2.52, 2.52, 2.52]}, "by_charge": {"+1": {"nearest_atoms_Å": {"P": [2.7, 2.71, 2.71, 2.72]}, "guest_off_its_site_Å": 0.09, "largest_move_of_a_host_atom_Å": 0.26, "the_cell's_moment_μB": 3, "moment_on_the_guest_μB": 0.12, "highest_filled_orbital": {"eV": -0.27, "percent_on_the_guest": 14}, "lowest_empty_orbital": {"eV": 0.72, "percent_on_the_guest": 7}}, "0": {"nearest_atoms_Å": {"P": [2.62, 2.62, 2.72, 2.72]}, "guest_off_its_site_Å": 0.21, "largest_move_of_a_host_atom_Å": 0.32, "the_cell's_moment_μB": 2, "moment_on_the_guest_μB": 0.09, "highest_filled_orbital": {"eV": 0.08, "percent_on_the_guest": 6}, "lowest_empty_orbital": {"eV": 0.95, "percent_on_the_guest": 8}}, "-1": {"nearest_atoms_Å": {"P": [2.61, 2.61, 2.62, 2.69]}, "guest_off_its_site_Å": 0.15, "largest_move_of_a_host_atom_Å": 0.32, "the_cell's_moment_μB": 1, "moment_on_the_guest_μB": 0.05, "highest_filled_orbital": {"eV": 0.19, "percent_on_the_guest": 6}, "lowest_empty_orbital": {"eV": 0.94, "percent_on_the_guest": 7}}, "-2": {"nearest_atoms_Å": {"P": [2.59, 2.59, 2.59, 2.59]}, "guest_off_its_site_Å": 0.01, "largest_move_of_a_host_atom_Å": 0.08, "the_cell's_moment_μB": 0, "highest_filled_orbital": {"eV": 0.3, "percent_on_the_guest": 6}, "lowest_empty_orbital": {"eV": 2.94, "percent_on_the_guest": 1}}}}, "DD-RSH-CAM": {"moments_and_shares": "Hirshfeld's and Voronoi's, in our DFT code", "nearest_atoms_of_the_replaced_atom_Å": {"P": [2.52, 2.52, 2.52, 2.52]}, "by_charge": {"+1": {"nearest_atoms_Å": {"P": [2.69, 2.7, 2.7, 2.71]}, "guest_off_its_site_Å": 0.08, "largest_move_of_a_host_atom_Å": 0.25, "the_cell's_moment_μB": 3, "moment_on_the_guest_μB": 0.12, "highest_filled_orbital": {"eV": -0.29, "percent_on_the_guest": 14}, "lowest_empty_orbital": {"eV": 0.93, "percent_on_the_guest": 7}}, "0": {"nearest_atoms_Å": {"P": [2.61, 2.61, 2.71, 2.71]}, "guest_off_its_site_Å": 0.21, "largest_move_of_a_host_atom_Å": 0.3, "the_cell's_moment_μB": 2, "moment_on_the_guest_μB": 0.09, "highest_filled_orbital": {"eV": 0.09, "percent_on_the_guest": 6}, "lowest_empty_orbital": {"eV": 1.15, "percent_on_the_guest": 8}}, "-1": {"nearest_atoms_Å": {"P": [2.59, 2.59, 2.6, 2.67]}, "guest_off_its_site_Å": 0.17, "largest_move_of_a_host_atom_Å": 0.31, "the_cell's_moment_μB": 1, "moment_on_the_guest_μB": 0.05, "highest_filled_orbital": {"eV": 0.19, "percent_on_the_guest": 6}, "lowest_empty_orbital": {"eV": 1.15, "percent_on_the_guest": 7}}, "-2": {"nearest_atoms_Å": {"P": [2.58, 2.58, 2.58, 2.59]}, "guest_off_its_site_Å": 0.01, "largest_move_of_a_host_atom_Å": 0.07, "the_cell's_moment_μB": 0, "highest_filled_orbital": {"eV": 0.31, "percent_on_the_guest": 6}, "lowest_empty_orbital": {"eV": 3.1, "percent_on_the_guest": 1}}}}}, "structure": {"host": {"relaxed_in": "r²SCAN", "relaxed_by": "our DFT code", "cell": {"a": 5.579}, "sites": [["In", "1a", 0, 0, 0], ["Al", "3c", 0, 0.5, 0.5], ["P", "4e", 0.261, 0.261, 0.261]], "starting_structure": "an ordered model of a disordered alloy, made by putting other elements into a structure from the Materials Project or the Crystallography Open Database and relaxing it with the learned potential PET-OMat"}, "defect_in_r²SCAN": {"supercell_vectors_Å": [[-5.579, -5.579, 5.579], [-5.579, 5.579, 5.579], [-5.579, 0.0, -11.159]], "the_16_nearest_atoms_from_the_guest_by_charge_Å": {"+1": [["P", -1.51, -1.57, 1.55], ["P", -1.46, 1.59, -1.59], ["P", 1.61, 1.57, 1.47], ["P", 1.6, -1.49, -1.57], ["Al", -2.73, -2.77, -0.09], ["Al", -2.74, 0.06, 2.77], ["Al", 0.13, -2.77, 2.76], ["Al", -2.73, 2.85, -0.03], ["Al", -2.72, 0.03, -2.86], ["Al", 0.07, 2.84, 2.74], ["Al", 0.05, -2.75, -2.84], ["Al", 2.88, 0.03, 2.74], ["Al", 2.88, -2.75, -0.03], ["Al", 0.1, 2.85, -2.85], ["Al", 2.88, 0.06, -2.85], ["Al", 2.89, 2.84, -0.07]], "0": [["P", -1.51, -1.56, 1.5], ["P", 1.51, -1.57, -1.49], ["P", 1.58, 1.48, 1.59], ["P", -1.6, 1.49, -1.57], ["Al", 0.03, 2.71, -2.79], ["Al", -0.04, 2.71, 2.82], ["Al", 2.82, 2.72, -0.02], ["Al", -2.83, 2.72, 0.05], ["Al", 2.79, -0.11, -2.77], ["Al", -2.79, -0.12, 2.8], ["Al", -2.82, -0.14, -2.79], ["Al", 0.01, -2.87, -2.75], ["Al", 2.81, -0.13, 2.82], ["Al", -0.03, -2.87, 2.77], ["Al", 2.78, -2.88, -0.01], ["Al", -2.78, -2.87, 0.05]], "-1": [["P", 1.51, 1.5, 1.53], ["P", -1.53, 1.49, -1.52], ["P", -1.53, -1.49, 1.53], ["P", 1.52, -1.5, -1.53], ["Al", 2.77, 2.78, 0.02], ["Al", 2.78, -2.78, -0.01], ["Al", -0.03, 2.78, -2.78], ["Al", 0.0, -2.78, -2.78], ["Al", -2.79, 2.77, -0.01], ["Al", 0.01, 2.78, 2.79], ["Al", -0.03, -2.78, 2.79], ["Al", -2.79, -2.77, 0.03], ["Al", 2.79, -0.01, -2.79], ["Al", 2.79, 0.02, 2.8], ["Al", -2.81, 0.02, -2.79], ["Al", -2.81, -0.01, 2.8]], "-2": [["P", 1.5, 1.49, 1.51], ["P", 1.48, -1.52, -1.49], ["P", -1.5, 1.49, -1.5], ["P", -1.49, -1.52, 1.49], ["Al", 2.77, -0.06, -2.76], ["Al", 2.77, 2.76, 0.04], ["Al", -0.03, 2.76, -2.77], ["Al", -2.78, 2.76, -0.03], ["Al", 0.02, 2.76, 2.77], ["Al", -2.77, -0.06, 2.77], ["Al", 2.77, 0.03, 2.78], ["Al", -2.77, 0.02, -2.78], ["Al", 2.77, -2.81, -0.05], ["Al", -2.78, -2.81, 0.05], ["Al", 0.04, -2.81, -2.78], ["Al", -0.05, -2.81, 2.78]]}}}, "notes": {"on all the methods": ["Charges from +2 to −2 were calculated, in a supercell of 48 atoms whose images lie 9.7 Å apart. There, at one mean-value k-point, away from Γ, VASP relaxed 52 defect structures with PBEsol, and then, with r²SCAN, the best at each charge that the defect held. A relaxation stops, often at its first step in the second functional, once it is predicted to gain under 4 meV more in the first or 8 meV in the second (16 after its first step), and that gain is counted. One that runs out of steps may have up to 50 meV left. The size correction (after Kumagai and Oba) uses a static permittivity of 10.2. Of the structures in PBEsol, 32 began from random distortions, at charges of +1, 0, −1 and −2. Where PBEsol left other forms near the best there, the lowest few were relaxed in r²SCAN too. Last, two in PBEsol began from the best structure of a nearby charge. That stage found no clearly lower state that is counted. Since the first supercell's size can decide between close structures, one more of them, at a charge of 0, was relaxed in r²SCAN in a larger one too. No clearly lower state came of that.", "Only the nearest neighbours are listed, so longer bonds may be left out.", "Every value leaves out spin–orbit coupling, which in r²SCAN narrows the host's gap by 0.04 eV (2%).", "The host was relaxed with its symmetry kept. On a coarser k-mesh that both codes took, VASP's gap with the supercell's PAW files differs from our DFT code's in HSE06 by +0.001 eV (+0.1%), and in DD-RSH-CAM by +0.004 eV (+0.1%).", "DD-RSH-CAM's share of exact exchange comes from the electronic permittivity in r²SCAN, and wasn't made self-consistent. Fitted to the screening in the random-phase approximation on r²SCAN's bands, its inverse range is 1.23 Å⁻¹.", "The search can still miss a lower structure. In 91 settled defects of a random sample, twelve further random starting structures at each charge that they held lowered the least energy at some Fermi level by over 0.1 eV in 11, in r²SCAN's first supercell. The median of those falls was 0.4 eV (17% of the gap), and the largest 1.9 eV. Counting unstable charges too, 27 of 424 states fell by over 0.1 eV. This record's values include no such further random structures.", "To scale any error here, 0.1 eV is 4.2% of this crystal's gap in HSE06. The tests and other runs of ours that the methods' notes cite mostly used earlier builds of the programs."], "on r²SCAN": ["Aligned by the mean electrostatic potential, HSE06's valence-band top lies 0.28 eV below r²SCAN's, and its conduction-band bottom 0.06 eV above r²SCAN's, whose gap is 2.06 eV with the supercell's settings. Unless it is said below, a deep level stays put while those edges move, so its depth changes by that edge's shift.", "With r²SCAN, VASP also relaxed the states that are stable or nearly so in a larger supercell, of 96 atoms whose images lie 13.7 Å apart, and corrected them likewise. That changed their energies by −0.10 eV at +1, −0.07 eV at 0, −0.06 eV at −1 and +0.01 eV at −2. The results include those changes, while the structures and the relaxation that follows a capture are the first cell's. Any other charge takes the change of the nearest one that was repeated. Counting from the valence-band top, the first cell alone gave (+1/0) at 0.33 eV; (0/−1) at 0.81 eV; (−1/−2) at 1.08 eV.", "At a charge of −2, it has 4 P at 2.59 Å, where In had 4 P at 2.52 Å. At a charge of −1, with one unpaired electron and 67% of the atoms' spin on four P, it has 4 P at 2.63 Å, where In had 4 P at 2.52 Å. At a charge of 0, with two unpaired electrons and 52% of the atoms' spin on two P, it has 4 P at 2.63 to 2.69 Å, where In had 4 P at 2.52 Å. At a charge of +1, with three unpaired electrons and 66% of the atoms' spin on four P, it has 4 P at 2.68 Å, where In had 4 P at 2.52 Å.", "These energies put the crystal 12 meV per atom above its competing phases of other formulas, which is within the functional's error, so it is taken as level with them, which narrows the chemical potentials' range or fixes them.", "At a charge of −1 the defect can capture an electron from the conduction-band bottom, which frees 1.26 eV. The atoms then move, by 1.0 amu^½ Å in mass-weighted distance, and give 0.13 eV to phonons, so the emission peaks at 1.12 eV. Of that relaxation, 0.05 eV is the correction for the cell's size, mostly for the ions' polarisation beyond it. The motion and its forces are only those within the cell. They relax too little within the cell for the phonons' energy to be told from noise, but by a classical estimate the band is 0.20 eV wide at half its height at 300 K. As it came, that energy is 38 meV, for a Huang–Rhys factor of 3.5, which is only for information. The two states' parabolas cross 2.4 eV up, which is the classical barrier to capture without light. Any error in HSE06's gap passes into these energies. With so little relaxation the barrier can't be told from noise either. In our tests of an earlier version of this method in GaN, emission peaks were 0.15 to 0.9 eV too low, or 4 to 26% of its gap.", "With the Fermi level at the valence-band top, the formation energy is 3.80 eV at a charge of +2. By these runs that charge is never stable, and in a larger cell the defect may not keep it.", "HSE06 often makes so wide a gap too narrow, by a few tenths of an eV or, in the widest, by over 2 eV, so levels may lie further from one edge or both than is given, and one just inside the true gap may be missed. The edges' error also passes into the formation energies of charged states, and of those with a shallow or localised carrier.", "The chemical potentials rest on energies at 0 K in r²SCAN, by our DFT code, of the elements, the host and any competing phases, each relaxed within its symmetry and searched for lower magnetic states in small cells. Those phases were picked from lists of known and predicted crystals by earlier calculations and learned potentials' estimates, so one may have been missed. Unmeasured cells that seem to be only the host with a little of the guest weren't counted.", "The formation energy depends only on the difference between the two chemical potentials, and other pairs may give the same."], "on HSE06": ["Our DFT code then relaxed the perfect cell and five of the defect's structures in HSE06, on the same lattice. The perfect cell's atoms moved by up to 0.01 Å, which gained 0.00 eV, and the defect's structures were given the same moves beforehand. The valence-band top and the gap of 2.40 eV are HSE06's by our DFT code for the crystal's own cell, whose atoms were relaxed likewise, but on a k-mesh and with its symmetry kept. That hardly changed the gap.", "At each structure's end our DFT code searched for a lower electronic state, with the net spin free. The atoms were held in that search, so it can miss a state that is lower only once they have moved. For the states that count it found none more than 0.03 eV lower.", "With r²SCAN, VASP also relaxed the states that are stable or nearly so in a larger supercell, of 96 atoms whose images lie 13.7 Å apart, and corrected them likewise. That changed their energies by −0.10 eV at +1, −0.07 eV at 0, −0.06 eV at −1 and +0.01 eV at −2. HSE06 wasn't run in that cell, and its energies at those charges are given the same changes. Any other charge takes the change of the nearest one that was repeated.", "Counting from the valence-band top, the study from r²SCAN's energies, in the same gap, has (+1/0) at 0.36 eV; (0/−1) at 0.82 eV; (−1/−2) at 1.15 eV.", "At a charge of −2, it has 4 P at 2.59 Å, where In had 4 P at 2.52 Å. At a charge of −1, with one unpaired electron and 56% of the atoms' spin on one P, it has 4 P at 2.61 to 2.69 Å, where In had 4 P at 2.52 Å. At a charge of 0, with two unpaired electrons and 56% of the atoms' spin on two P, it has 4 P at 2.62 to 2.72 Å, where In had 4 P at 2.52 Å. At a charge of +1, with three unpaired electrons and 64% of the atoms' spin on four P, it has 4 P at 2.71 Å, where In had 4 P at 2.52 Å.", "The defect's own relaxation in HSE06 gained 0.01 eV at +2, 0.02 eV at +1, 0.04 eV at 0, 0.11 eV at −1 and 0.00 eV at −2.", "Of that relaxation, 0.06 eV is the correction for the cell's size, mostly for the ions' polarisation beyond it. The motion and its forces are only those within the cell. By the forces that set off that motion, the phonons' mean energy is 37 meV, and so the Huang–Rhys factor is 8.1. That makes the band 0.25 eV wide at half its height in the cold, and 0.32 eV at 300 K. The two states' parabolas cross 0.86 eV up, which is the classical barrier to capture without light. Any error in HSE06's gap passes into these energies. Stiff modes rule the phonons' mean energy, so the Huang–Rhys factor is a lower bound. This hybrid's light, as it's calculated here, wasn't checked against measurement.", "HSE06 often makes so wide a gap too narrow, by a few tenths of an eV or, in the widest, by over 2 eV, so levels may lie further from one edge or both than is given, and one just inside the true gap may be missed.", "The search can miss holes that are trapped on separate anions, and the hybrid was given a further start for them only where its notes say so, on one choice of atoms. So a state with several holes may lie lower than any here, by some tenths of an eV or more, which would move or add levels on the valence band's side."], "on DD-RSH-CAM": ["Our DFT code then relaxed the perfect cell and five of the defect's structures in DD-RSH-CAM, on the same lattice. The perfect cell's atoms hardly moved. The valence-band top and the gap of 2.55 eV are DD-RSH-CAM's by our DFT code for the crystal's own cell, whose atoms were relaxed likewise, but on a k-mesh and with its symmetry kept. That hardly changed the gap. DD-RSH-CAM's share of exact exchange falls from 100% at short range to 13% at long range, which is the inverse of the crystal's electronic permittivity, and is half way between at 0.4 Å.", "At each structure's end our DFT code searched for a lower electronic state, with the net spin free. The atoms were held in that search, so it can miss a state that is lower only once they have moved. For the states that count it found none more than 0.03 eV lower.", "With r²SCAN, VASP also relaxed the states that are stable or nearly so in a larger supercell, of 96 atoms whose images lie 13.7 Å apart, and corrected them likewise. That changed their energies by −0.10 eV at +1, −0.07 eV at 0, −0.06 eV at −1 and +0.01 eV at −2. DD-RSH-CAM wasn't run in that cell, and its energies at those charges are given the same changes. Any other charge takes the change of the nearest one that was repeated.", "As the Fermi level rises through the gap, the defect's charge goes from +1 to 0, then −1, then −2. (+1/0) lies 0.37 eV above the valence-band top and 2.18 eV below the conduction-band bottom. (0/−1) lies 0.81 eV above the valence-band top and 1.74 eV below the conduction-band bottom. (−1/−2) lies 1.19 eV above the valence-band top and 1.36 eV below the conduction-band bottom.", "Counting from the valence-band top, the study from r²SCAN's energies, in HSE06's gap of 2.4 eV, has (+1/0) at 0.36 eV; (0/−1) at 0.82 eV; (−1/−2) at 1.15 eV. That puts (+1/0) 2.04 eV, (0/−1) 1.58 eV and (−1/−2) 1.26 eV below HSE06's conduction-band bottom.", "At a charge of −2, it has 4 P at 2.58 Å, where In had 4 P at 2.52 Å. At a charge of −1, with one unpaired electron and 56% of the atoms' spin on one P, it has 4 P at 2.59 to 2.67 Å, where In had 4 P at 2.52 Å. At a charge of 0, with two unpaired electrons and 56% of the atoms' spin on two P, it has 4 P at 2.61 to 2.71 Å, where In had 4 P at 2.52 Å. At a charge of +1, with three unpaired electrons and 64% of the atoms' spin on four P, it has 4 P at 2.70 Å, where In had 4 P at 2.52 Å.", "The defect's own relaxation in DD-RSH-CAM gained 0.01 eV at +2, 0.01 eV at +1, 0.03 eV at 0, 0.09 eV at −1 and 0.00 eV at −2.", "At a charge of −1 the defect can capture an electron from the conduction-band bottom, which frees 1.36 eV. The atoms then move, by 2.2 amu^½ Å in mass-weighted distance, and give 0.31 eV to phonons, so the emission peaks at 1.04 eV. Of that relaxation, 0.06 eV is the correction for the cell's size, mostly for the ions' polarisation beyond it. The motion and its forces are only those within the cell. By the forces that set off that motion, the phonons' mean energy is 37 meV, and so the Huang–Rhys factor is 8.4. That makes the band 0.26 eV wide at half its height in the cold, and 0.32 eV at 300 K. The two states' parabolas cross 0.86 eV up, which is the classical barrier to capture without light. Any error in DD-RSH-CAM's gap passes into these energies. Stiff modes rule the phonons' mean energy, so the Huang–Rhys factor is a lower bound. This hybrid's light, as it's calculated here, wasn't checked against measurement.", "The search can miss holes that are trapped on separate anions, and the hybrid was given a further start for them only where its notes say so, on one choice of atoms. So a state with several holes may lie lower than any here, by some tenths of an eV or more, which would move or add levels on the valence band's side."]}, "run_times": ["HSE06 single point, with a search for lower states, in our DFT code, 2 runs (48 atoms): 32 to 54 s each on 8 vCPUs (AMD EPYC).", "HSE06 relaxation, with a search for lower states, in our DFT code, 6 runs (48 atoms): 34 to 624 s each on 8 vCPUs (AMD EPYC, Intel Xeon).", "HSE06 band edges of the host in our DFT code, 2 runs (8 atoms): 5 to 9 s each on 16 vCPUs (AMD EPYC).", "HSE06 relaxation of the host's own cell in our DFT code (8 atoms): 13 s on 8 vCPUs (AMD EPYC).", "DD-RSH-CAM single point, with a search for lower states, in our DFT code, 2 runs (48 atoms): 67 to 169 s each on 8 vCPUs (AMD EPYC).", "DD-RSH-CAM relaxation, with a search for lower states, in our DFT code, 6 runs (48 atoms): 33 to 671 s each on 8 vCPUs (AMD EPYC, Intel Xeon).", "DD-RSH-CAM band edges of the host in our DFT code, 2 runs (8 atoms): 6 to 10 s each on 16 vCPUs (AMD EPYC).", "DD-RSH-CAM relaxation of the host's own cell in our DFT code (8 atoms): 36 s on 8 vCPUs (Intel Xeon).", "HSE06 single point of a reference in our DFT code, 2 runs (1 atoms): 14 to 15 s each on 8 vCPUs (AMD EPYC).", "r²SCAN single point, with a search for lower states, in our DFT code, 5 runs (48 atoms): 21 to 125 s each on 8 vCPUs (AMD EPYC, Intel Xeon).", "r²SCAN single point of a reference in our DFT code, 2 runs (1 atoms): 4 to 6 s each on 8 vCPUs (AMD EPYC).", "G₀W₀ of the host in our DFT code (8 atoms): 8 s on 16 vCPUs (Intel Xeon).", "G₀W₀ of a doped supercell in our DFT code (48 atoms): 95 s on 16 vCPUs (AMD EPYC)."]}